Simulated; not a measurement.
{"formula": "LiPrSn2", "space_group": "Cmcm", "property": "Seebeck coefficient against doping and temperature", "of": {"carriers": "holes"}, "method": {"name": "Boltzmann equation at a constant relaxation time, on r²SCAN's bands with spin–orbit coupling", "program": "VASP 6.6.1 and BoltzTraP2 26.3.1", "known_error": "In our tests on six undoped semimetals at 300 K, it had the wrong sign in four, and missed the measured coefficients by 9 to 177 μV/K. In later tests with our DFT code on ScAs and WSi₂, whose bands overlap by over 1 eV, it had the right signs, and missed their small coefficients by up to 7 μV/K. Our only test on a doped crystal whose bands overlap by over 0.1 eV in r²SCAN was Cu₃SbSe₄, which is really a semiconductor, and there it missed measured coefficients by up to 340 μV/K."}, "notes": ["The bands are VASP's, with its own PAW files, since our DFT code can't give spin–orbit coupling with the PAW files that we made to hold 4f in the core. So their gap without the coupling can differ from the ground state's.", "Each mass is that of one parabolic band with as many holes and the same conductivity or Seebeck coefficient. Those are of the holes alone, and count the undoped crystal's own among them.", "The values without an axis are for grains of all orientations side by side.", "While one sign of carrier conducts, the coefficient depends on how the relaxation time changes with energy, and not on its length. The second set of values has scattering in proportion to the density of states, which in doped crystals missed measurements by more, nearly always falling short, and sometimes had the wrong sign. Among undoped semimetals it had the measured sign in CoSi, NbP, NbAs, TaAs and ScAs, but on r²SCAN's bands not in Fe₂VAl.", "Doping only moves the Fermi level in the static crystal's bands, which is crude at 10²¹ per cm³. Phonon drag and polarons are left out, and whether the crystal can be so doped or so heated isn't calculated.", "The remaining notes are on the crystal's structure and ground state.", "A real form can lie above another if it is made at high pressure or temperature. DFT can also misrank two forms, as r²SCAN puts rutile above anatase, and hcp Co above bcc.", "Pr is calculated as trivalent, with its 4f electrons held in the core, so their moment and levels are left out. Its PAW file is pslibrary's, regenerated with an added f projector that was set by agreement with VASP.", "The ground state's values with spin–orbit coupling are our DFT code's without it, plus the changes that VASP finds in r²SCAN, since our DFT code can't add it with our PAW files that hold 4f electrons in the core."], "caution": "Some of these results are doubtful; see the notes after them.", "values": {"seebeck_coefficient_microvolt_per_K": null}, "structure": {"cell": {"a": 4.542, "b": 19.247, "c": 4.502}, "sites": [["Li", "4c", 0, 0.1748, 0.25], ["Pr", "4c", 0, 0.3937, 0.25], ["Sn", "4c", 0, 0.0439, 0.25], ["Sn", "4c", 0, 0.7499, 0.25]], "relaxed_in": "r²SCAN", "starting_structure": "a calculated one from the Materials Project"}, "ground_state": {"method": "r²SCAN", "program": "our DFT code", "energy_above_hull_meV_per_atom": 19, "magnetic_order_without_4f_moments": "none"}, "notes_on_the_results": {"notes": ["The interpolation misses further points by about 14 meV, which is more than our check allows. So the figures are only a guide, and aren't counted as this crystal's values.", "The undoped crystal's own electrons and holes change the coefficient by 10 μV/K or more up to 10²¹ per cm³ at 300 K, up to 10²¹ at 600 K and up to 10²¹ at 900 K, and the second set's often at heavier doping and lower temperature too. Those values, of which some even have their sign reversed, hang on the overlap, and on giving electrons and holes the same relaxation time. r²SCAN can close a real gap.", "The bands have an overlap of 0.77 eV, against an overlap of 0.84 eV without spin–orbit coupling. A narrow gap or an overlap can change much with the method, and these results with it. The 4f electrons of Pr are held in the core. That leaves out their moments, which would scatter the carriers, and their levels, which may lie in the gap and trap them.", "Within 0.3 eV of their top, the valence bands have maxima at a point near k = (0, 0, 0.17) (2 valleys), at a point near k = (0.13, 0.99, 0.07) (4 valleys, 0.07 eV lower), at a point near k = (0.26, 1, 0.14) (4 valleys, in one spin–orbit branch, 0.22 eV lower), at a point near k = (0.24, 0.98, 0.15) (4 valleys, 0.27 eV lower) and further off at other points. Here k is in the reciprocal axes of the conventional cell. Valleys with a barrier of under 15 meV between them count as one. Where the coupling parts the spins, a valley that is named for a point may lie beside it.", "BoltzTraP2 interpolated the bands from 765 k-points that symmetry leaves distinct, and misses further points in and around the overlap by about 14 meV.", "If the real crystal has a gap, even HSE06 may leave it too narrow or closed, since the structure was relaxed without one, which can move the bonds that set it.", "The undoped values hang on the overlap, and the coefficient above all on the assumption that electrons and holes have the same relaxation time. At 300 K the two sets disagree even in its sign, so the bands alone don't settle it.", "No doping that was calculated gives the coefficient the carriers' own sign, so they have no power factor.", "The remaining notes are on the crystal's structure and ground state.", "Another structure of this formula, one built by analogy with a form of LiPrGe₂, in space group Pnma, lies 8 meV per atom below the crystal."]}, "run_times": {"this_property": ["VASP, r²SCAN single point (8 atoms, 32 k-points, light settings): 1.7 min on 4 vCPUs (AMD EPYC).", "VASP, r²SCAN single point (8 atoms, 280 k-points): 2.6 min on 16 vCPUs (AMD EPYC).", "VASP, r²SCAN single point with band energies (8 atoms, 280 k-points, bands at 134 k-points): 20 min on 16 vCPUs (AMD EPYC).", "VASP, r²SCAN+SOC single point with band energies, 4 runs (8 atoms, 270 k-points): from 29 min (bands at 48 k-points) to 2.9 h (bands at 233 k-points) on 16 vCPUs, summing to 7.2 h.", "BoltzTraP2, band interpolation and Boltzmann transport (8 atoms, 20 bands, 765 irreducible k-points): 34 s on 4 vCPUs (AMD EPYC).", "BoltzTraP2, band interpolation and search for valleys (8 atoms, 20 bands, 765 irreducible k-points): 27 s on 4 vCPUs (AMD EPYC).", "Together these used 122 vCPU-hours."]}}